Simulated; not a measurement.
{"formula": "La2Pt2O7", "space_group": "Fd-3m", "property": "lattice thermal conductivity", "of": {"temperature_K": 300}, "method": {"name": "the phonons' Boltzmann equation with three-phonon, four-phonon and isotope scattering, and wave-like tunnelling between branches, on forces from r²SCAN", "program": "The DFT code, phono3py 4.13 and FourPhonon 1.3, with our own scripts for the force constants", "known_error": "In our test of r²SCAN near 300 K on 44 crystals that are bonded in three dimensions, it lay typically 13% above single crystals' measured values and 50% above polycrystals', and one in ten was off by a factor of 2."}, "notes": ["The conductivity is a mean over directions, for the perfect lattice as it is at 0 K, whether or not that survives to this temperature.", "The force constants were fitted to the forces in 32 randomly displaced supercells, with Born charges found by perturbation theory with r²SCAN.", "The strongest bonds set the cubic forces' share, which says little of a loosely held atom.", "The carriers' medians are weighted by the heat that each mode carries, and that of the free path needn't be the product of the other two. These medians follow whichever modes still carry the heat, so more scattering can raise them.", "Branches are counted from the lowest at each wavevector.", "The phonons' mesh has 343 wavevectors, and a listed mode's share of the heat is that of all its equivalent wavevectors together. The modes nearest Γ also stand for the longer waves that the mesh misses, so their shares, and those of the lowest frequencies, depend on the mesh.", "Tunnelling between branches is in the conductivity, and is left out of the shares of the heat and of the medians.", "The crystal is taken as perfectly ordered, and any mixing of its elements on one kind of site, as in a solid solution, would usually lower the conductivity, and greatly if their masses differ widely.", "Wavevectors q are in the reciprocal axes of the conventional cell.", "The values leave out spin–orbit coupling.", "The remaining notes are on the crystal's structure and ground state.", "In our tests on compounds of Rh, Ir, Pd, Pt or Au with oxygen or a halogen, the gap in r²SCAN was typically 30 to 50% narrower than HSE06's, which may itself be too wide."], "structure": {"origin_choice": 2, "cell": {"a": 10.541}, "sites": [["La", "16c", 0, 0, 0], ["Pt", "16d", 0.5, 0.5, 0.5], ["O", "8a", 0.125, 0.125, 0.125], ["O", "48f", 0.4188, 0.125, 0.125]], "relaxed_in": "r²SCAN", "starting_structure": "a calculated one from the Materials Project"}, "values": {"conductivity_W_per_m_K": 12, "isotopically_pure_conductivity_W_per_m_K": 12, "conductivity_in_100_nm_grains_W_per_m_K": 5.7, "frequency_below_which_heat_is_carried_in_100_nm_grains_cm-1": {"50%": 83, "90%": 235}, "percent_of_heat_by_the_lowest_three_branches_in_100_nm_grains": 45, "lattice_thermal_diffusivity_mm2_per_s": 5.0, "isochoric_heat_capacity_MJ_per_m3_K": 2.44, "heat_carriers": {"median_free_path_nm": 140, "median_speed_km_per_s": 2.7, "median_lifetime_ps": 49, "percent_of_heat_capacity_that_carries_half_the_heat": 0.55}, "frequency_below_which_heat_is_carried_cm-1": {"50%": 49, "90%": 166}, "percent_of_heat_by_frequency_cm-1": {"0 to 25": 12, "25 to 50": 46, "50 to 75": 12, "75 to 100": 10, "100 to 125": 8, "125 to 150": 2, "150 to 175": 2, "175 to 200": 3, "200 to 225": 1, "225 to 250": 2, "over 250": 4}, "percent_of_heat_by_branch": {"1": 25, "2": 20, "3": 23, "4": 1, "5": 1, "6": 9, "7 to 66": 21}, "modes_that_carry_the_most_heat": [{"branch": 3, "at": "q = (1/7, 1/7, 1/7)", "equivalent_wavevectors": 8, "frequency_cm-1": 46, "speed_km_per_s": 5.8, "lifetime_ps": 71, "percent_of_heat": 11.9}, {"branch": 3, "at": "q = (2/7, 0, 0)", "equivalent_wavevectors": 6, "frequency_cm-1": 50, "speed_km_per_s": 5.4, "lifetime_ps": 90, "percent_of_heat": 9.2}, {"branch": 2, "at": "q = (1/7, 1/7, 1/7)", "equivalent_wavevectors": 8, "frequency_cm-1": 22, "speed_km_per_s": 2.8, "lifetime_ps": 150, "percent_of_heat": 5.8}, {"branch": 1, "at": "q = (1/7, 1/7, 1/7)", "equivalent_wavevectors": 8, "frequency_cm-1": 22, "speed_km_per_s": 2.8, "lifetime_ps": 150, "percent_of_heat": 5.8}, {"branch": 6, "at": "q = (3/7, 1/7, 1/7)", "equivalent_wavevectors": 24, "frequency_cm-1": 83, "speed_km_per_s": 5.1, "lifetime_ps": 20, "percent_of_heat": 5.4}, {"branch": 1, "at": "q = (3/7, 1/7, 1/7)", "equivalent_wavevectors": 24, "frequency_cm-1": 43, "speed_km_per_s": 2.8, "lifetime_ps": 56, "percent_of_heat": 4.7}, {"branch": 1, "at": "q = (2/7, 2/7, 0)", "equivalent_wavevectors": 12, "frequency_cm-1": 33, "speed_km_per_s": 2.4, "lifetime_ps": 110, "percent_of_heat": 3.9}, {"branch": 2, "at": "q = (3/7, 1/7, 1/7)", "equivalent_wavevectors": 24, "frequency_cm-1": 45, "speed_km_per_s": 2.7, "lifetime_ps": 44, "percent_of_heat": 3.3}], "heat_capacity_weighted_anharmonic_linewidth_percent_of_frequency": 1.6, "cubic_forces_at_classical_thermal_displacements_percent_of_harmonic": 13, "four_phonon_percent_of_heat_carrying_phonons_scattering": 6, "tunnelling_percent_of_conductivity": 3}, "ground_state": {"method": "r²SCAN", "program": "dft", "energy_above_hull_meV_per_atom": 1, "magnetic_order": "none"}, "notes_on_the_results": {"notes": ["The conductivity would be 6% higher without four-phonon scattering, and unchanged in the relaxation-time approximation.", "Our own correction for the longest sound waves, which phono3py's mesh samples poorly, gives 18% of the conductivity.", "The grains' walls are taken to scatter every phonon. The conductivity in grains includes 0.40 W/(m K) of tunnelling, which was calculated again with the walls' scattering added to the modes' widths.", "Tunnelling isn't calculated again for the mean values without four-phonon scattering and with one isotope of each element, but is held at 0.43 W/(m K).", "By the fitted force constants, the lowest optical mode at Γ is 59 cm⁻¹, with 95% of its kinetic energy on La; and the lowest mode of the waves that double the cell, at L, is 60 cm⁻¹, moving the atoms mostly across the wavevector, with 97% of its kinetic energy on La. A mode can be low because its atoms are heavy, so these shares needn't show which atom is held most loosely.", "A separate calculation of its harmonic spectrum, by frozen waves, found no imaginary mode at its own wavevectors."]}, "run_times": {"this_property": ["Drawing of randomly displaced supercells: 1 s on 4 vCPUs (AMD EPYC).", "r²SCAN single point, 36 runs: from 16 s (66 atoms, 9 k-points) to 72 s (110 atoms, 12 k-points) on 16 vCPUs (AMD EPYC), summing to 22 min.", "r²SCAN DFPT permittivity and Born charges with their ground state (22 atoms, 4×4×4 k-mesh, further k-points of its own for the field's response): 22 s on 16 vCPUs (AMD EPYC).", "phono3py and FourPhonon, phonon Boltzmann transport with three-phonon scattering and randomly sampled four-phonon processes, after a fit of force constants to given forces (22 atoms, 343 three-phonon q-points): 70 s on 16 vCPUs (Intel Xeon).", "Together these used 6.2 vCPU-hours."]}}